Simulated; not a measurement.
{"material": "Ag(111) on LaB₆(111) (calcium hexaboride structure)", "family": "metal films on borides", "design": {"metal": "Ag(111)", "substrate": "LaB6(111)"}, "interface": "Ag(111) on LaB₆(111) (calcium hexaboride structure)", "metal_structure": "fcc", "model": "A clean film on a clean face, at 0 K. It is strained to a common cell with at least six of its atoms to a layer, and never to a smaller one or a multiple of that, even where the two lattices match, so it usually meets the face at many different sites. The work of adhesion is the work to part them, or twice the metal's surface energy if that is less. The contact angle follows from it by the Young–Dupré equation.", "method": "r²SCAN+rVV10 with PAW at 450 eV, in the DFT code. The learned potential PET-MAD searched for the face's reconstruction and the film's placing, and DFT relaxed the lowest that it found, with the ceramic's lower half held and the film's outer layers rigid. There is no dipole correction. Each material's crystal and surface energy, and an insulator's band edges, were calculated once beforehand, and aren't among this design's timed runs.", "check_against_measurements": {"summary": "The work of adhesion was compared with published wetting, mostly read at second hand (Samsonov 1973, Passerone 2006 and 2007, and others). Nearly all is of liquid drops, whose works were divided by 0.78, the median ratio of the liquids' measured tensions to the calculated surface energies. On 18 pairs, changes were 1.21 J/m² off, against 1.36 for predicting none. All 18 were calculated to wet fully, though 13 were measured at over 90°, perhaps on oxidised faces. Each value is then twice the metal's surface energy, whatever the substrate. With one disputed pair, Cu on TiB₂, the method is no better than predicting no change. The height is unchecked. Those pairs are all on TiB₂, ZrB₂ and HfB₂, so the other borides are unchecked, as are films of Sb, Bi and compounds.", "properties": {"work of adhesion": {"bar": "missed, with an error in a change of 1.21 J/m² where at most 0.45 was allowed, and 55% of signs right where 80% were needed", "least_change_taken_as_resolved": "1.3 J/m²"}}}, "work_of_adhesion_J_per_m2": 1.38, "work_to_part_J_per_m2": 1.38, "work_to_part_before_sides_relax_J_per_m2": 1.53, "work_to_part_by_PET_MAD_J_per_m2": 0.9, "given_back_as_sides_relax_J_per_m2": {"film": 0.04, "ceramic": 0.11}, "contact_angle_degrees": 84, "metal_surface_energy_J_per_m2": 1.24, "ceramic_surface_energy_mean_of_both_faces_J_per_m2": 1.83, "first_layer_above_highest_ceramic_atom_angstrom": 2.14, "first_layer_to_nearest_ceramic_atom": {"Ag–B": {"least_angstrom": 2.31, "mean_angstrom": 2.69, "film_atoms": 13, "film_atoms_near_the_least": 8, "near_means_within_angstrom": 0.35}, "Ag–La": {"least_angstrom": 3.08, "mean_angstrom": 3.52, "film_atoms": 13, "film_atoms_near_the_least": 6, "near_means_within_angstrom": 0.35}}, "in_the_top_angstrom_of_a_cell_of_the_bare_face": "6 B and 1 La", "area_angstrom2": 89.4, "film_principal_strains": [-0.0224, -0.0224], "angle_as_laid_between_film_shortest_in_plane_bond_and_face_shortest_repeat_degrees": 16.1, "k_mesh": [3, 3, 1], "crystals": ["LaB₆ is indexed in Pm-3m, with a = 4.147 Å, as DFT relaxed it. It started from the Crystallography Open Database's entry 2104747, which PET-MAD relaxed first."], "structure_relaxed_by_PET_MAD": {"cell_angstrom": [[8.797, 5.079, 0.0], [-0.0, 10.158, 0.0], [0.0, 0.0, 28.493]], "elements": ["B", "B", "B", "B", "B", "B", "B", "B", "B", "La", "La", "La", "B", "B", "B", "B", "B", "B", "B", "B", "B", "B", "B", "B", "B", "B", "B", "B", "B", "B", "La", "La", "La", "B", "B", "B", "B", "B", "B", "B", "B", "B", "B", "B", "B", "B", "B", "B", "B", "B", "B", "La", "La", "La", "B", "B", "B", "B", "B", "B", "B", "B", "B", "B", "B", "B", "B", "B", "B", "B", "B", "B", "La", "La", "La", "B", "B", "B", "B", "B", "B", "B", "B", "B", "Ag", "Ag", "Ag", "Ag", "Ag", "Ag", "Ag", "Ag", "Ag", "Ag", "Ag", "Ag", "Ag", "Ag", "Ag", "Ag", "Ag", "Ag", "Ag", "Ag", "Ag", "Ag", "Ag", "Ag", "Ag", "Ag", "Ag", "Ag", "Ag", "Ag", "Ag", "Ag", "Ag", "Ag", "Ag", "Ag", "Ag", "Ag", "Ag", "Ag", "Ag", "Ag", "Ag", "Ag", "Ag", "Ag", "Ag", "Ag", "Ag", "Ag", "Ag", "Ag"], "positions_angstrom": [[3.741, 4.613, 5.5], [6.673, 9.692, 5.5], [0.809, 9.692, 5.5], [5.865, 11.091, 5.501], [0.0, 0.933, 5.501], [2.933, 6.012, 5.501], [7.989, 14.77, 5.502], [2.125, 4.612, 5.502], [5.057, 9.691, 5.502], [2.932, 1.693, 5.956], [5.864, 6.772, 5.956], [8.796, 11.85, 5.956], [4.993, 3.889, 6.272], [7.925, 8.968, 6.272], [2.061, 8.968, 6.272], [5.864, 12.537, 6.272], [8.796, 7.458, 6.272], [2.932, 7.458, 6.272], [6.736, 3.889, 6.273], [0.872, 3.889, 6.273], [3.804, 8.968, 6.273], [6.746, 13.034, 7.732], [0.881, 2.876, 7.732], [3.814, 7.955, 7.732], [5.864, 4.404, 7.731], [8.796, 9.483, 7.731], [2.932, 9.483, 7.731], [4.982, 2.877, 7.731], [7.914, 7.955, 7.731], [2.05, 7.955, 7.731], [0.002, 10.155, 8.316], [2.934, 5.076, 8.316], [5.866, 10.155, 8.316], [2.052, 2.201, 8.723], [4.984, 7.28, 8.723], [7.917, 12.358, 8.723], [2.932, 10.834, 8.723], [5.864, 5.756, 8.723], [-0.0, 5.756, 8.723], [3.812, 2.201, 8.723], [6.744, 7.28, 8.723], [0.88, 7.28, 8.723], [3.81, 11.34, 10.17], [6.741, 6.267, 10.176], [0.879, 6.263, 10.168], [2.932, 2.703, 10.172], [5.861, 7.784, 10.172], [0.001, 7.793, 10.171], [2.053, 1.185, 10.175], [4.987, 6.257, 10.17], [7.92, 11.346, 10.169], [5.872, 13.534, 10.725], [8.803, 8.453, 10.75], [2.94, 8.466, 10.714], [4.991, 10.661, 11.158], [7.919, 5.597, 11.178], [2.056, 5.571, 11.155], [2.931, 4.056, 11.166], [5.866, 9.144, 11.16], [8.794, 14.238, 11.168], [0.873, 10.672, 11.181], [3.809, 5.568, 11.158], [6.739, 10.667, 11.156], [3.797, 4.57, 12.64], [6.748, 9.653, 12.611], [0.86, 9.659, 12.646], [5.868, 11.151, 12.63], [8.784, 6.093, 12.66], [2.935, 6.083, 12.604], [7.92, 14.735, 12.637], [2.055, 4.571, 12.627], [4.999, 9.652, 12.624], [2.939, 11.833, 12.986], [5.845, 6.768, 13.018], [8.809, 11.863, 12.98], [5.017, 3.845, 13.495], [7.96, 8.967, 13.502], [2.087, 8.946, 13.504], [5.86, 12.559, 13.499], [-0.006, 2.421, 13.565], [2.932, 7.501, 13.434], [6.698, 14.008, 13.477], [0.846, 3.894, 13.545], [3.769, 8.94, 13.48], [11.339, 12.496, 15.731], [9.332, 10.501, 15.791], [7.296, 8.585, 15.743], [14.04, 11.76, 16.014], [12.067, 9.792, 15.64], [10.736, 15.238, 15.728], [8.672, 13.323, 15.863], [6.66, 11.367, 15.704], [13.412, 14.476, 15.708], [10.077, 7.801, 15.696], [8.014, 16.056, 15.722], [14.781, 19.238, 15.763], [12.806, 17.233, 15.884], [12.941, 12.936, 18.265], [10.944, 10.96, 18.152], [8.905, 8.995, 18.216], [6.892, 7.064, 18.248], [13.629, 10.15, 18.245], [12.293, 15.655, 18.204], [10.261, 13.697, 18.216], [8.232, 11.726, 18.206], [14.993, 14.868, 18.138], [11.595, 18.393, 18.178], [9.592, 16.427, 18.153], [7.547, 14.491, 18.205], [14.343, 17.606, 18.235], [14.542, 13.304, 20.64], [12.512, 11.35, 20.64], [10.482, 9.397, 20.64], [8.452, 7.444, 20.64], [6.422, 5.49, 20.64], [13.865, 16.039, 20.64], [11.835, 14.085, 20.64], [9.805, 12.132, 20.64], [7.775, 10.178, 20.64], [13.188, 18.773, 20.64], [11.158, 16.82, 20.64], [9.128, 14.867, 20.64], [7.098, 12.913, 20.64], [11.384, 12.522, 22.993], [9.354, 10.569, 22.993], [7.324, 8.616, 22.993], [14.091, 11.741, 22.993], [12.061, 9.788, 22.993], [10.707, 15.257, 22.993], [8.677, 13.304, 22.993], [6.647, 11.35, 22.993], [13.414, 14.476, 22.993], [10.031, 7.834, 22.993], [8.001, 16.039, 22.993], [14.767, 19.164, 22.993], [12.737, 17.211, 22.993]]}, "structure_relaxed_by_DFT": {"cell_angstrom": [[8.797, 5.079, 0.0], [-0.0, 10.158, 0.0], [0.0, 0.0, 28.493]], "elements": ["B", "B", "B", "B", "B", "B", "B", "B", "B", "La", "La", "La", "B", "B", "B", "B", "B", "B", "B", "B", "B", "B", "B", "B", "B", "B", "B", "B", "B", "B", "La", "La", "La", "B", "B", "B", "B", "B", "B", "B", "B", "B", "B", "B", "B", "B", "B", "B", "B", "B", "B", "La", "La", "La", "B", "B", "B", "B", "B", "B", "B", "B", "B", "B", "B", "B", "B", "B", "B", "B", "B", "B", "La", "La", "La", "B", "B", "B", "B", "B", "B", "B", "B", "B", "Ag", "Ag", "Ag", "Ag", "Ag", "Ag", "Ag", "Ag", "Ag", "Ag", "Ag", "Ag", "Ag", "Ag", "Ag", "Ag", "Ag", "Ag", "Ag", "Ag", "Ag", "Ag", "Ag", "Ag", "Ag", "Ag", "Ag", "Ag", "Ag", "Ag", "Ag", "Ag", "Ag", "Ag", "Ag", "Ag", "Ag", "Ag", "Ag", "Ag", "Ag", "Ag", "Ag", "Ag", "Ag", "Ag", "Ag", "Ag", "Ag", "Ag", "Ag", "Ag"], "positions_angstrom": [[3.741, 4.613, 5.5], [6.673, 9.692, 5.5], [0.809, 9.692, 5.5], [5.865, 11.091, 5.501], [0.0, 0.933, 5.501], [2.933, 6.012, 5.501], [7.989, 14.77, 5.502], [2.125, 4.612, 5.502], [5.057, 9.691, 5.502], [2.932, 1.693, 5.956], [5.864, 6.772, 5.956], [8.796, 11.85, 5.956], [4.993, 3.889, 6.272], [7.925, 8.968, 6.272], [2.061, 8.968, 6.272], [5.864, 12.537, 6.272], [8.796, 7.458, 6.272], [2.932, 7.458, 6.272], [6.736, 3.889, 6.273], [0.872, 3.889, 6.273], [3.804, 8.968, 6.273], [6.746, 13.034, 7.732], [0.881, 2.876, 7.732], [3.814, 7.955, 7.732], [5.864, 4.404, 7.731], [8.796, 9.483, 7.731], [2.932, 9.483, 7.731], [4.982, 2.877, 7.731], [7.914, 7.955, 7.731], [2.05, 7.955, 7.731], [0.002, 10.155, 8.316], [2.934, 5.076, 8.316], [5.866, 10.155, 8.316], [2.052, 2.201, 8.723], [4.984, 7.28, 8.723], [7.917, 12.358, 8.723], [2.932, 10.834, 8.723], [5.864, 5.756, 8.723], [0.0, 5.756, 8.723], [3.812, 2.201, 8.723], [6.744, 7.28, 8.723], [0.88, 7.28, 8.723], [3.818, 11.338, 10.161], [6.748, 6.265, 10.165], [0.884, 6.262, 10.16], [2.934, 2.709, 10.163], [5.864, 7.793, 10.162], [0.003, 7.802, 10.161], [2.049, 1.184, 10.167], [4.981, 6.26, 10.162], [7.914, 11.346, 10.161], [5.867, 13.542, 10.63], [8.799, 8.461, 10.637], [2.932, 8.47, 10.611], [4.989, 10.668, 11.146], [7.917, 5.604, 11.163], [2.048, 5.575, 11.143], [2.932, 4.053, 11.151], [5.871, 9.14, 11.151], [8.798, 14.235, 11.153], [0.883, 10.682, 11.17], [3.814, 5.572, 11.14], [6.746, 10.675, 11.147], [3.804, 4.571, 12.612], [6.757, 9.657, 12.592], [0.867, 9.663, 12.624], [5.873, 11.162, 12.615], [8.783, 6.111, 12.636], [2.932, 6.09, 12.579], [7.92, 14.738, 12.614], [2.049, 4.568, 12.604], [4.998, 9.656, 12.605], [2.962, 11.84, 12.932], [5.832, 6.764, 12.958], [8.809, 11.885, 12.92], [5.018, 3.85, 13.489], [7.975, 8.985, 13.498], [2.09, 8.954, 13.506], [5.865, 12.568, 13.503], [-0.016, 2.426, 13.585], [2.934, 7.511, 13.415], [6.696, 14.019, 13.464], [0.847, 3.903, 13.555], [3.767, 8.943, 13.462], [11.333, 12.466, 15.686], [9.333, 10.452, 15.729], [7.299, 8.536, 15.696], [14.037, 11.714, 15.979], [12.078, 9.75, 15.584], [10.747, 15.205, 15.679], [8.674, 13.288, 15.842], [6.663, 11.339, 15.633], [13.411, 14.429, 15.656], [10.084, 7.764, 15.648], [8.017, 16.019, 15.648], [14.79, 19.192, 15.724], [12.817, 17.199, 15.866], [12.939, 12.92, 18.199], [10.943, 10.946, 18.067], [8.906, 8.976, 18.16], [6.899, 7.045, 18.168], [13.623, 10.12, 18.179], [12.292, 15.631, 18.139], [10.261, 13.681, 18.159], [8.229, 11.7, 18.123], [14.994, 14.844, 18.05], [11.589, 18.377, 18.102], [9.594, 16.408, 18.07], [7.541, 14.48, 18.141], [14.35, 17.585, 18.181], [14.543, 13.299, 20.53], [12.513, 11.346, 20.53], [10.483, 9.393, 20.53], [8.453, 7.439, 20.53], [6.423, 5.486, 20.53], [13.866, 16.034, 20.53], [11.836, 14.081, 20.53], [9.806, 12.127, 20.53], [7.776, 10.174, 20.53], [13.189, 18.769, 20.53], [11.159, 16.815, 20.53], [9.129, 14.862, 20.53], [7.099, 12.909, 20.53], [11.385, 12.518, 22.883], [9.355, 10.565, 22.883], [7.325, 8.611, 22.883], [14.092, 11.737, 22.883], [12.062, 9.783, 22.883], [10.708, 15.253, 22.883], [8.678, 13.299, 22.883], [6.648, 11.346, 22.883], [13.415, 14.471, 22.883], [10.032, 7.83, 22.883], [8.002, 16.034, 22.883], [14.768, 19.159, 22.883], [12.738, 17.206, 22.883]]}, "notes_on_the_results": {"warnings": ["The ceramic's top, from which the height is taken, is at its highest B, and 0.20 Å above the bare face's. Of the atoms in its outer 1 Å, 6 of 18 B have risen by 0.11 to 0.20 Å. The rest have kept their heights within 0.1 Å."]}, "run_times": ["search of a film's placings with PET-MAD (136 atoms): 63 s on 16 vCPUs (AMD EPYC).", "r²SCAN+rVV10 relaxation of a slab, 5 runs (52 to 136 atoms): 81 to 293 s each on 16 vCPUs (AMD EPYC, Intel Xeon)."]}